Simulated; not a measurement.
{"material": "amorphous SiO₂/largely crystalline HfO₂ with an oxide layer of 75% Nb and 25% Ac", "family": "dipole layers between amorphous silica and largely crystalline hafnia", "design": {"dopant": "Ac", "codopant": "Nb", "share": 75}, "added_cations_1e14_per_cm2": {"Ac": 1.81, "Nb": 5.44}, "method": "Learned potentials made this structure. NEP89 quenched the two films, and PET-MAD relaxed them, and then, with every mass set to 25 u, melted the middle of the stack at 5000 K, held it at 3200 K for 4.5 ps, cooled it to 1400 K in 9 ps and then to 100 K, and relaxed it. r²SCAN at 500 eV (PAW, Γ point, dipole correction) then relaxed it for up to 12 steps, towards 0.12 eV/Å. Atoms tagged 0 stayed where the potentials put them, and those tagged 2 moved as one body. The undoped stacks' and crystalline oxides' values were calculated beforehand in the DFT code, with the same PAW files. A threshold shift is the vacuum step of a blank, which is the same stack with a layer of HfO₂, less this stack's.", "check_against_measurements": "This method missed its check: for six elements, differences between mean shifts were 0.32 V off, where 0.25 was allowed and predicting no change gives 0.44. That supports a large change's direction, and not its size. The other quantities are unchecked. No measured shift was compared for Ac. No measured shift was compared for Nb.", "limits": "There is no silicon channel, gate metal or fixed charge, and the layer was put at the interface by hand. The potentials have no explicit long-range electrostatics. PET-MAD's energies favour large dipoles more than r²SCAN's do, so it probably exaggerates differences between layers. The slab's free faces can set its gap. The melt's height is fixed by an assumed volume for each oxide, which the added thickness mostly repeats.", "note": "This is one small glass. Its step scatters from glass to glass by 0.6 to 1.2 V, depending on the layer, so only the mean of many is a prediction. A state's shares are as the DFT code divides it among the atoms, and another division would give other shares.", "zero_of_the_shifts": "The blank only adds HfO₂ to HfO₂, which should shift nothing, yet its vacuum step lies 0.26 ± 0.05 V from that of the stack with no layer, for an unknown cause. So the zero of these shifts is unsure by about that much, and those from the blank were mostly more negative than the measured ones. This layer's mean shift is negative from the blank and positive from the stack with no layer, so the calculation doesn't show which way it moves a threshold.", "threshold_shift_of_all_cells_V": {"mean": -0.181, "standard_error": 0.074, "cells": 128, "mean_from_the_stack_with_no_layer": 0.084}, "r2SCAN": {"vacuum_step_hafnia_less_silica_eV": -0.836, "slab_gap_eV": 2.542, "highest_filled_state_shares": {"Si": 0.0, "O": 0.94, "Hf": 0.06, "Nb": 0.0, "Ac": 0.0}, "lowest_empty_state_shares": {"Si": 0.01, "O": 0.31, "Hf": 0.02, "Nb": 0.66, "Ac": 0.0}, "threshold_shift_V": -0.692, "largest_force_left_eV_per_angstrom": 0.095, "dopants": {"Ac": {"effective_coordination_number": 5.12, "oxygen_bond_angstrom": 2.5, "share_of_its_oxygens_on_Si": 0.36, "share_of_its_oxygens_on_Hf": 0.18}, "Nb": {"effective_coordination_number": 4.5, "oxygen_bond_angstrom": 1.908, "share_of_its_oxygens_on_Si": 0.24, "share_of_its_oxygens_on_Hf": 0.48}}, "Si_O_Si_bridges": 43, "oxygens_on_one_Si": 10, "O_O_bonds": 0}, "structure_from_the_learned_potentials": {"cell_angstrom": [10.5, 10.5, 30.0], "elements": "Si O O O O O O O O O Si O Si O O Si Si Si O O O O Si O O O O O Si O O Si O O O Si Si O O O O O O O O Si O Si O O Si Si Si O Si Si Si Si O O Si O O Si O O O Si O O Si O O O Hf Hf Hf O O Hf Hf O O O O Hf O O O Hf O O Hf O O O Hf O O Hf Hf Hf O Hf O O O O Hf O Hf O O O Hf Hf O O O O Hf O Hf O Hf O O O O Hf O O O O O O O Hf O O O O Hf Hf Nb O Nb O Ac O O O Nb O O O O O Nb O O Nb Ac O O O O Nb O O", "tags": "10111111100010110000100100100100111111000100100010111111100011001100011121121111111122221112121212122121122122222111212221212212122211211121122211111111111111111111111111", "positions_angstrom": [[6.902, 4.32, 11.47], [1.604, 3.578, 8.785], [9.078, 1.501, 9.888], [0.346, 2.962, 11.031], [7.27, 5.775, 12.113], [8.062, 9.723, 10.026], [6.631, 0.253, 12.27], [5.969, 4.563, 10.173], [5.589, 9.048, 10.709], [5.848, 6.997, 9.148], [1.526, 3.075, 7.252], [8.261, 9.441, 5.521], [9.319, 2.49, 11.123], [1.726, 1.472, 7.186], [9.758, 6.785, 12.081], [4.625, 5.344, 14.755], [8.939, 3.014, 6.167], [4.393, 4.19, 7.194], [9.164, 0.213, 7.644], [5.529, 4.785, 6.135], [0.25, 9.321, 12.903], [5.599, 0.946, 6.349], [9.341, 0.075, 6.026], [10.032, 0.812, 15.012], [7.541, 5.536, 7.705], [2.897, 3.779, 6.588], [1.228, 1.25, 12.963], [0.413, 10.182, 5.764], [8.28, 0.438, 8.964], [1.817, 6.646, 12.127], [4.138, 5.215, 8.427], [7.196, 8.347, 6.153], [0.604, 7.955, 10.049], [7.691, 8.332, 12.148], [4.155, 0.563, 10.869], [10.439, 1.774, 13.757], [1.572, 9.161, 9.612], [6.226, 3.391, 12.546], [1.435, 9.415, 8.004], [3.192, 10.084, 6.116], [8.231, 4.339, 5.463], [9.168, 1.912, 12.687], [5.116, 2.912, 7.89], [6.744, 0.899, 8.679], [8.332, 6.836, 9.942], [7.1, 5.345, 6.145], [7.702, 2.66, 7.19], [7.386, 6.855, 8.649], [3.104, 8.743, 9.936], [7.171, 6.848, 5.465], [1.291, 4.024, 10.292], [4.987, 5.745, 9.68], [1.372, 10.264, 12.286], [8.312, 3.717, 10.949], [4.356, 9.764, 9.902], [8.237, 6.922, 11.562], [7.05, 9.545, 11.279], [1.708, 10.411, 6.748], [7.702, 8.119, 7.682], [9.097, 1.572, 5.375], [3.09, 5.647, 11.953], [0.509, 5.428, 10.181], [4.488, 10.1, 8.345], [6.295, 1.896, 7.488], [1.245, 10.388, 10.645], [1.599, 5.062, 16.466], [5.653, 8.899, 6.171], [4.717, 10.113, 6.736], [10.487, 3.394, 6.678], [2.576, 4.251, 11.275], [0.553, 6.745, 11.106], [4.115, 6.293, 10.902], [4.631, 5.894, 24.625], [3.91, 7.501, 18.579], [5.321, 5.902, 19.186], [6.069, 9.397, 23.098], [0.152, 1.096, 16.96], [9.08, 4.508, 19.79], [9.199, 0.849, 18.829], [7.694, 0.744, 20.539], [2.509, 7.591, 20.409], [6.1, 2.049, 21.005], [8.869, 2.181, 21.018], [3.684, 5.923, 20.634], [2.189, 5.896, 24.574], [0.819, 2.396, 23.093], [9.881, 9.395, 24.625], [4.955, 0.646, 22.807], [1.106, 5.978, 20.915], [3.161, 3.366, 16.849], [8.805, 9.561, 20.697], [10.204, 7.646, 22.81], [5.243, 9.31, 18.948], [4.956, 7.645, 22.811], [5.207, 9.352, 16.917], [10.205, 4.146, 22.809], [10.201, 9.512, 19.217], [2.189, 2.396, 24.566], [6.374, 6.156, 20.886], [8.735, 4.144, 24.202], [6.072, 2.395, 23.103], [9.987, 2.775, 19.563], [9.881, 5.895, 24.624], [7.616, 7.794, 20.576], [1.118, 9.326, 20.814], [4.955, 4.144, 22.81], [2.23, 0.643, 22.611], [6.446, 5.713, 17.385], [0.82, 5.896, 23.099], [2.189, 9.399, 24.571], [3.483, 4.143, 24.199], [7.44, 2.398, 24.581], [7.483, 4.141, 22.618], [1.415, 7.251, 18.697], [2.436, 4.275, 20.456], [10.258, 5.829, 19.083], [7.482, 0.651, 22.618], [1.097, 2.424, 20.942], [7.482, 7.645, 22.617], [4.63, 9.395, 24.622], [3.483, 0.644, 24.196], [10.257, 9.541, 17.184], [6.069, 5.894, 23.1], [7.684, 7.739, 15.588], [3.484, 7.644, 24.2], [7.44, 9.399, 24.571], [6.263, 9.363, 20.889], [2.233, 4.147, 22.612], [9.319, 7.561, 19.449], [8.734, 7.645, 24.201], [9.883, 2.394, 24.622], [10.204, 0.645, 22.807], [8.214, 4.012, 15.62], [9.943, 2.954, 17.323], [4.63, 2.393, 24.625], [3.511, 2.399, 20.155], [3.577, 9.62, 20.084], [2.278, 0.674, 20.497], [7.44, 5.896, 24.573], [3.553, 4.778, 18.342], [6.469, 7.75, 18.9], [2.232, 7.645, 22.616], [0.82, 9.396, 23.097], [8.735, 0.645, 24.201], [4.597, 10.492, 12.697], [1.084, 4.158, 19.035], [10.276, 4.454, 15.835], [6.008, 3.97, 19.164], [6.718, 2.338, 14.442], [6.246, 0.643, 18.918], [4.066, 6.392, 15.881], [1.789, 7.858, 16.048], [6.26, 9.07, 15.426], [2.842, 9.737, 12.761], [4.582, 1.313, 13.864], [3.818, 5.503, 13.377], [6.225, 5.554, 14.68], [1.188, 0.621, 18.854], [7.618, 5.784, 16.055], [4.494, 2.108, 17.555], [7.233, 0.05, 15.263], [2.625, 6.725, 17.104], [10.152, 8.431, 14.905], [0.18, 3.253, 14.418], [9.351, 5.729, 17.262], [1.842, 1.973, 16.477], [5.22, 8.991, 13.894], [5.268, 2.346, 19.302], [9.787, 5.924, 14.852], [4.358, 3.839, 15.327]]}, "structure_after_r2SCAN": {"cell_angstrom": [10.5, 10.5, 30.0], "elements": "Si O O O O O O O O O Si O Si O O Si Si Si O O O O Si O O O O O Si O O Si O O O Si Si O O O O O O O O Si O Si O O Si Si Si O Si Si Si Si O O Si O O Si O O O Si O O Si O O O Hf Hf Hf O O Hf Hf O O O O Hf O O O Hf O O Hf O O O Hf O O Hf Hf Hf O Hf O O O O Hf O Hf O O O Hf Hf O O O O Hf O Hf O Hf O O O O Hf O O O O O O O Hf O O O O Hf Hf Nb O Nb O Ac O O O Nb O O O O O Nb O O Nb Ac O O O O Nb O O", "tags": "10111111100010110000100100100100111111000100100010111111100011001100011121121111111122221112121212122121122122222111212221212212122211211121122211111111111111111111111111", "positions_angstrom": [[6.892, 4.284, 11.47], [1.604, 3.578, 8.785], [9.079, 1.542, 9.821], [0.354, 2.908, 11.045], [7.24, 5.75, 12.115], [8.065, 9.76, 10.069], [6.563, 0.192, 12.327], [6.017, 4.555, 10.132], [5.603, 9.014, 10.679], [5.848, 6.997, 9.148], [1.526, 3.075, 7.252], [8.261, 9.441, 5.521], [9.318, 2.462, 11.106], [1.726, 1.472, 7.186], [9.733, 6.739, 12.076], [4.476, 5.133, 14.74], [8.939, 3.014, 6.167], [4.393, 4.19, 7.194], [9.164, 0.213, 7.644], [5.529, 4.785, 6.135], [0.128, 9.234, 12.798], [5.599, 0.946, 6.349], [9.341, 0.075, 6.026], [9.9, 0.634, 14.918], [7.541, 5.536, 7.705], [2.897, 3.779, 6.588], [1.202, 1.113, 12.946], [0.413, 10.182, 5.764], [8.28, 0.438, 8.964], [1.804, 6.613, 12.057], [4.138, 5.215, 8.427], [7.196, 8.347, 6.153], [0.592, 7.892, 9.996], [7.679, 8.302, 12.149], [4.105, 0.46, 10.884], [10.378, 1.604, 13.7], [1.576, 9.097, 9.589], [6.177, 3.33, 12.491], [1.435, 9.415, 8.004], [3.192, 10.084, 6.116], [8.231, 4.339, 5.463], [9.137, 1.771, 12.608], [5.116, 2.912, 7.89], [6.744, 0.899, 8.679], [8.327, 6.832, 9.94], [7.1, 5.345, 6.145], [7.702, 2.66, 7.19], [7.386, 6.855, 8.649], [3.111, 8.658, 9.885], [7.171, 6.848, 5.465], [1.264, 3.987, 10.291], [5.007, 5.726, 9.677], [1.301, 10.139, 12.242], [8.334, 3.714, 10.994], [4.348, 9.703, 9.883], [8.211, 6.888, 11.558], [7.033, 9.535, 11.303], [1.708, 10.411, 6.748], [7.702, 8.119, 7.682], [9.097, 1.572, 5.375], [3.069, 5.607, 11.92], [0.439, 5.366, 10.185], [4.488, 10.1, 8.345], [6.295, 1.896, 7.488], [1.238, 10.321, 10.606], [1.454, 4.832, 16.405], [5.653, 8.899, 6.171], [4.717, 10.113, 6.736], [10.487, 3.394, 6.678], [2.572, 4.222, 11.225], [0.516, 6.703, 11.076], [4.154, 6.248, 10.926], [4.382, 5.609, 24.506], [3.699, 7.223, 18.516], [5.116, 5.611, 19.081], [5.821, 9.112, 22.979], [-0.05, 0.863, 16.899], [8.843, 4.297, 19.718], [8.978, 0.617, 18.741], [7.455, 0.489, 20.426], [2.301, 7.327, 20.319], [5.835, 1.756, 20.892], [8.596, 1.946, 20.925], [3.452, 5.656, 20.553], [1.94, 5.611, 24.455], [0.57, 2.111, 22.974], [9.633, 9.111, 24.506], [4.706, 0.362, 22.688], [0.88, 5.715, 20.804], [2.97, 3.118, 16.748], [8.548, 9.302, 20.578], [9.955, 7.361, 22.691], [5.003, 9.034, 18.848], [4.707, 7.36, 22.692], [4.954, 9.097, 16.823], [9.956, 3.862, 22.69], [9.959, 9.253, 19.113], [1.94, 2.111, 24.447], [6.135, 5.885, 20.77], [8.487, 3.86, 24.083], [5.824, 2.111, 22.984], [9.726, 2.548, 19.487], [9.633, 5.61, 24.506], [7.374, 7.533, 20.458], [0.86, 9.057, 20.718], [4.706, 3.86, 22.692], [1.982, 0.359, 22.492], [6.303, 5.414, 17.325], [0.572, 5.612, 22.98], [1.94, 9.115, 24.452], [3.234, 3.858, 24.08], [7.191, 2.114, 24.462], [7.234, 3.856, 22.499], [1.205, 7.018, 18.598], [2.231, 4.003, 20.329], [10.055, 5.586, 19.024], [7.234, 0.366, 22.499], [0.834, 2.126, 20.824], [7.233, 7.361, 22.498], [4.381, 9.11, 24.503], [3.234, 0.359, 24.077], [10.005, 9.313, 17.08], [5.821, 5.61, 22.982], [7.496, 7.495, 15.56], [3.235, 7.359, 24.081], [7.191, 9.114, 24.452], [6.01, 9.081, 20.782], [1.984, 3.862, 22.493], [9.089, 7.308, 19.353], [8.486, 7.36, 24.082], [9.635, 2.109, 24.503], [9.955, 0.36, 22.688], [8.106, 3.789, 15.492], [9.733, 2.714, 17.239], [4.382, 2.108, 24.506], [3.264, 2.096, 20.034], [3.328, 9.342, 19.981], [2.038, 0.399, 20.389], [7.191, 5.612, 24.454], [3.345, 4.436, 18.331], [6.252, 7.489, 18.779], [1.984, 7.36, 22.497], [0.571, 9.111, 22.978], [8.487, 0.36, 24.082], [4.486, 10.301, 12.697], [0.842, 3.902, 18.947], [10.109, 4.24, 15.756], [5.825, 3.68, 19.074], [6.635, 2.095, 14.326], [6.015, 0.372, 18.801], [3.926, 6.149, 15.898], [1.606, 7.652, 15.947], [6.093, 8.834, 15.392], [2.743, 9.543, 12.706], [4.429, 1.094, 13.885], [3.705, 5.414, 13.368], [6.075, 5.312, 14.648], [0.972, 0.311, 18.737], [7.469, 5.548, 15.995], [4.301, 1.845, 17.427], [7.114, -0.213, 15.311], [2.399, 6.514, 17.011], [9.903, 8.299, 14.782], [0.124, 3.08, 14.352], [9.184, 5.48, 17.191], [1.651, 1.727, 16.424], [5.154, 8.772, 13.793], [5.031, 2.077, 19.177], [9.64, 5.724, 14.799], [4.158, 3.621, 15.234]]}, "run_times": ["melt and quench of 2 cells with the learned potential PET-MAD, 64 runs (170 atoms): 3,037 to 6,193 s each on 4 vCPUs (AMD EPYC, Intel Xeon).", "r²SCAN relaxation, 128 runs (170 atoms): 350 to 2,711 s each on 16 vCPUs (AMD EPYC, Intel Xeon).", "HSE06 single point, 4 runs (170 atoms): 1,071 to 3,193 s each on 16 vCPUs (AMD EPYC, Intel Xeon)."]}